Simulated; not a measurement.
{"formula": "C9H6N2O2S", "space_group": "P-1", "property": "relaxed structure and formation energy", "method": {"name": "r²SCAN+rVV10", "program": "dft", "known_error": "On molecular and organic crystals with hydrogen in our tests, none with a Hubbard U, it put 14 formation energies 0.1 eV per atom below their measured enthalpies, and made volumes 5% too small, on average. Its competing phases and elements may have used any of our builds. Put on one zero, their energies agreed within 0.13 meV per atom in nine of ten, but about one magnetic run in fifty ended in another state."}, "notes": ["The hull is built from a list of measured and predicted phases of these elements, in the same method. Most of those were relaxed by a learned potential and then loosely by DFT, which in a few left the potential's cell as it was.", "The formation energy leaves out zero-point energy, which matters with so much hydrogen, and in our tests those of compounds rich in N–H bonds lay 0.06 to 0.19 eV per atom below their measured enthalpies.", "The cohesive energy is relative to free atoms, and not to free molecules.", "An organic compound can lie far above the hull and still keep, since its bonds change only over high barriers.", "The groups are judged by their atoms' distances, and leave out bonds to metals.", "A label such as C1 counts that element's sites, in the structure's order.", "The formation energy is relative to graphite, H₂ molecules, O₂ molecules, N₂ molecules and orthorhombic S₈.", "Our list of phases has no other structure of this formula, so none was compared.", "In a crystal of molecules, the gap in r²SCAN+rVV10 was typically 35 to 45% narrower than by G₀W₀ in our tests."], "values": {"formation_energy_eV_per_atom": -0.177, "energy_above_hull_meV_per_atom": 225, "cohesive_energy_eV_per_atom": 5.27, "band_gap_eV": 2.28, "gap_is_direct": false, "least_direct_gap_eV": 2.29, "density_g_per_cm3": 1.64, "volume_Å3_per_atom": 10.47, "magnetic_order": "none", "covalent_groups_of_non_metals_per_formula_unit": {"C9H6N2O2S": 1}, "dimensions_of_bonding": 0, "is_polar": false, "nearest_neighbours_Å": {"H–N": 1.03, "C–H": 1.08, "C–O": 1.22, "C–N": 1.33, "C–C": 1.35, "C–S": 1.75}, "neighbours": {"C1, C4, C5 and C6": "1 H at 1.08 to 1.09 Å and 2 C at 1.35 to 1.44 Å (C–C–C 118 to 125°)", "C2": "1 H at 1.09 Å, 1 N at 1.33 Å and 1 C at 1.39 Å (N–C–C 123°)", "C3": "1 N at 1.35 Å and 2 C at 1.40 and 1.44 Å", "C7": "1 O at 1.22 Å, 1 N at 1.36 Å (O–C–N 125°) and 1 S at 1.78 Å", "C8": "1 O at 1.22 Å, 1 N at 1.38 Å and 1 C at 1.48 Å", "C9": "2 C at 1.35 and 1.48 Å (121° apart) and 1 S at 1.75 Å", "H1, H3, H4, H5 and H6": "1 C at 1.08 to 1.09 Å", "H2": "1 N at 1.03 Å, facing 1 O at 1.77 Å (N–H···O 175°)", "O1 and O2": "1 C at 1.22 Å", "N1": "2 C at 1.33 and 1.35 Å (118° apart)", "N2": "1 H at 1.03 Å and 2 C at 1.36 and 1.38 Å (C–N–C 117°)", "S": "2 C at 1.75 and 1.78 Å (91° apart)"}, "lowest_mixture_of_other_formulas": [{"formula": "C", "share_of_atoms": 0.429}, {"formula": "NH4CH2O2N", "space_group": "Ibam", "share_of_atoms": 0.236, "formation_energy_eV_per_atom": -0.731, "structure_is_from": "the Materials Project"}, {"formula": "(NH4)2SO4", "space_group": "Pna2_1", "share_of_atoms": 0.214, "formation_energy_eV_per_atom": -0.92, "structure_is_from": "the Materials Project"}, {"formula": "(NH4)2S5", "space_group": "P2_1/c", "share_of_atoms": 0.107, "formation_energy_eV_per_atom": -0.3, "structure_is_from": "the Materials Project"}, {"formula": "N2", "space_group": "P4_2/mnm", "share_of_atoms": 0.014, "formation_energy_eV_per_atom": -0.047, "structure_is_from": "the Materials Project"}], "energy_above_that_mixture_meV_per_atom": 225}, "measured": ["Measured at an unlisted temperature: a = 4.955 Å, b = 8.996 Å, c = 10.773 Å, α = 108.60°, β = 95.34° and γ = 95.93° (Chowdhry et al., Journal of the Chemical Society, Perkin Transactions 1, 2000; COD 7213383). The relaxed volume is 6.7% smaller. In the measured cell, the relaxed fractional coordinates put every atom but H within 0.12 Å of its measured place, and every H within 0.24 Å. A measured place of H is often rough, above all where it was found with X-rays, which hardly see H and put it too near the atom that it is bonded to.", "Measured: volume 11.22 Å³/atom (293 K, diffraction)."], "structure": {"cell": {"a": 4.856, "b": 8.854, "c": 10.457, "alpha": 108.23, "beta": 94.72, "gamma": 98.36}, "sites": [["C", "2i", 0.0471, 0.214, 0.4358], ["C", "2i", 0.0896, 0.0226, 0.1801], ["C", "2i", 0.0939, 0.7713, 0.6807], ["C", "2i", 0.2161, 0.0976, 0.4204], ["C", "2i", 0.2367, 0.9989, 0.2904], ["C", "2i", 0.2734, 0.6526, 0.669], ["C", "2i", 0.2844, 0.3626, 0.0142], ["C", "2i", 0.3849, 0.4883, 0.2496], ["C", "2i", 0.4293, 0.6334, 0.7735], ["H", "2i", 0.0205, 0.2917, 0.5353], ["H", "2i", 0.0857, 0.5478, 0.1235], ["H", "2i", 0.1038, 0.9487, 0.0771], ["H", "2i", 0.2921, 0.5753, 0.5677], ["H", "2i", 0.329, 0.0853, 0.5092], ["H", "2i", 0.3634, 0.9049, 0.2733], ["O", "2i", 0.1753, 0.3396, 0.8984], ["O", "2i", 0.3647, 0.587, 0.358], ["N", "2i", 0.0704, 0.8654, 0.8071], ["N", "2i", 0.231, 0.4746, 0.1284], ["S", "2i", 0.4592, 0.7457, 0.9462]], "relaxed_in": "r²SCAN+rVV10", "before_relaxation": {"source": "a measured one from the Crystallography Open Database", "space_group": "P-1", "cell": {"a": 4.955, "b": 8.996, "c": 10.773, "alpha": 108.6, "beta": 95.34, "gamma": 95.93}, "sites": [["C", "2i", 0.0425, 0.2108, 0.4304], ["C", "2i", 0.0922, 0.0232, 0.1823], ["C", "2i", 0.0953, 0.7735, 0.6822], ["C", "2i", 0.2122, 0.0954, 0.4146], ["C", "2i", 0.2373, 0.9993, 0.289], ["C", "2i", 0.2787, 0.6546, 0.6712], ["C", "2i", 0.2904, 0.3652, 0.0209], ["C", "2i", 0.3806, 0.4878, 0.2503], ["C", "2i", 0.4318, 0.6345, 0.772], ["H", "2i", 0.0209, 0.2764, 0.5142], ["H", "2i", 0.1056, 0.5376, 0.1238], ["H", "2i", 0.1088, 0.9579, 0.0977], ["H", "2i", 0.2904, 0.587, 0.5867], ["H", "2i", 0.3085, 0.0826, 0.488], ["H", "2i", 0.3492, 0.9203, 0.2761], ["O", "2i", 0.1851, 0.3435, 0.9089], ["O", "2i", 0.3563, 0.5834, 0.3555], ["N", "2i", 0.0697, 0.8654, 0.8053], ["N", "2i", 0.2333, 0.4763, 0.1321], ["S", "2i", 0.4565, 0.7439, 0.9403]]}}, "notes_on_the_results": {"notes": ["DFT reaches this structure both by itself and after a learned potential has taken the relaxation's first steps. No distortion of lower symmetry was looked for, except any that an order of spins or orbitals brings, so the crystal may be unstable against one.", "Its volume ends 7% smaller than in the measured structure from which it began. The calculation leaves out thermal and zero-point expansion.", "The strongest bonds, judged by their lengths, form separate C₉H₆O₂N₂S groups, and the shortest contact between those is H–O at 1.77 Å. Between atoms other than H it is O–N at 2.80 Å.", "No moments survive from a start with parallel spins.", "The band gap is indirect, from the zone-boundary point k = (0.5, −0.5, 0) to the zone-boundary point k = (0, 0.5, −0.5). The least direct gap lies at the zone-boundary point k = (0.5, −0.5, 0). Here k is in the reciprocal axes of the conventional cell."]}, "run_times": {"relaxation_and_ground_state": ["The learned potential PET-MAD, first guess at the structure, which DFT may not use (40 atoms): 30 s on 4 vCPUs (AMD EPYC).", "r²SCAN+rVV10 single point, 2 runs (40 atoms, 24 k-points, spin-polarised): 9 to 10 s each on 16 vCPUs (AMD EPYC).", "r²SCAN+rVV10 relaxation, 4 runs (40 atoms): from 11 s (30 k-points, 2 steps) to 33 s (24 k-points, 15 steps) on 16 vCPUs (AMD EPYC), summing to 83 s.", "r²SCAN+rVV10 single point with band energies, 3 runs (40 atoms, 30 k-points): from 10 s (bands at 30 k-points) to 18 s (bands at 101 k-points) on 16 vCPUs (AMD EPYC), summing to 39 s.", "Together these used 40 vCPU-minutes."]}}